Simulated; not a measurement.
{"formula": "BaAl2As2", "space_group": "P2_1/c", "property": "vacancy", "of": {"defect": "Al vacancy", "site": ["Al", "4e", 0.4413, 0.0062, 0.7662], "charge": 0}, "method": {"name": "r²SCAN+rVV10 supercell, relaxed in a fixed cell", "program": "dft", "known_error": "In 25 pure metals the vacancy's energy was 0.3 eV from the measured one on average and up to 1.1 eV off, and five vacancies other than O's in compounds with a gap were 0.2 to 1.1 eV too low; no alloy or metallic compound was checked, and of magnetic compounds only two oxides, whose O vacancies were 0.3 and 0.9 eV too high."}, "notes": ["It is in a supercell of 60 atoms that repeats every 12.5 Å.", "Only the neutral defect was calculated, though in a crystal with a gap a charged one may cost less.", "An element's sites are numbered in the order in which the structure lists them.", "The remaining notes are on the crystal's structure and ground state.", "The gap in r²SCAN+rVV10 is typically 20 to 30% too narrow, by our tests."], "caution": "Some of these results are doubtful; see the notes after them.", "values": {"formation_energy_with_its_atom_put_in_its_element_eV": 2.18, "the_same_with_no_atom_moved_eV": 3.11, "element_as": "fcc Al (space group Fm-3m)", "change_of_net_moment_muB": 0.9}, "structure": {"cell": {"a": 7.598, "b": 9.882, "c": 7.598, "beta": 115.22}, "sites": [["Ba", "4e", 0.0851, 0.096, 0.2771], ["Al", "4e", 0.4402, 0.7108, 0.8755], ["Al", "4e", 0.4413, 0.0062, 0.7662], ["As", "4e", 0.2315, 0.6827, 0.0545], ["As", "4e", 0.2895, 0.1172, 0.9644]], "relaxed_in": "r²SCAN+rVV10", "starting_structure": "a guess, made by putting other elements into another crystal's structure, and relaxing or resizing it with learned potentials"}, "ground_state": {"method": "r²SCAN+rVV10", "program": "dft", "energy_above_hull_meV_per_atom": 13, "magnetic_order": "none"}, "notes_on_the_results": {"notes": ["Of the sites that DFT relaxed, the cheapest is Al2.", "Relaxing moves the nearest atoms: 3 As by between 0.74 Å inwards and 0.19 Å outwards; 1 Al by 1.86 Å inwards. That counts only the distance from the site, and the whole move is up to 2.37 Å. The distances that shorten by 0.4 Å or more, to under 3.6 Å, are 1 Al–As from 4.03 to 2.45 Å, 1 Al–As from 4.30 to 2.49 Å, 1 Al–As from 4.53 to 2.55 Å, 1 Al–Al from 5.10 to 3.09 Å, 1 Al–Al from 3.88 to 3.15 Å and 1 Al–Al from 5.51 to 3.27 Å.", "The crystal's gap in r²SCAN+rVV10 is 1.27 eV, and the vacancy leaves 1.0 empty states about 0.1 eV above the valence band.", "A learned potential (PET-OMat) gave DFT its first guesses. It also pushed the atoms around this vacancy to look for other minima, and the lowest that it reached in that way led DFT to the form that counts. Such a search can miss a still lower one. 12 further starting structures for DFT had a new bond between two of the vacancy's anions, or one anion moved into the empty site. Those gave no clearly lower form. Also relaxed: Al1 from its first guess, 0.03 eV higher (its largest move is As's 0.80 Å and its shortest new contact is Al–As at 2.60 Å); Al2 from its first guess, 0.41 eV higher (its largest move is Al's 0.44 Å); Al2 from a starting structure with bonded anions, 0.67 eV higher (its largest move is As's 0.72 Å and its shortest new contact is As–As at 2.55 Å); Al2 from a starting structure with an anion in the empty site, 1.00 eV higher; Al1 from a starting structure with an anion in the empty site, 1.01 eV higher; Al1 from a starting structure with an anion in the empty site, 1.53 eV higher.", "The crystal lies above a mixture that has elemental Al, so Al's chemical potential in it may be above the element's, which would raise the energy by as much."]}, "run_times": {"this_property": ["The learned potential PET-OMat, relaxations of a supercell with a vacancy (59 atoms, 2 defect positions): 56 s on 16 vCPUs (AMD EPYC).", "r²SCAN+rVV10 relaxation in a fixed cell, 35 runs (4 k-points): from 16 s (59 atoms, 5 steps) to 1.8 min (59 atoms, spin-polarised, 7 steps) on 16 vCPUs, summing to 28 min.", "r²SCAN+rVV10 single point, 39 runs: from 9 s (20 atoms, 36 k-points) to 2.3 min (59 atoms, 12 k-points, spin-polarised) on 16 vCPUs, summing to 22 min.", "r²SCAN+rVV10 single point (20 atoms, 12 k-points): 14 s on 4 vCPUs (Intel Xeon).", "Together these used 14 vCPU-hours.", "Its runs, timed or not, include those on the perfect crystal, but not any shared ones behind its element's energy."]}}